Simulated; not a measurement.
{"what": "the Si 2p and O 1s XPS lines at a defect", "defect": "Si in place of Al", "place": "2.9 Å from the electrode's outer plane at interface 1", "stack": "amorphous Al₂O₃ between TaN(001) electrodes with 4.8 more O per nm²", "series": ["XPS lines: Impurities in place of the oxide's cation at interface 1, in a stack of amorphous Al₂O₃ between TaN(001) electrodes with 4.8 more O per nm², by the element", "XPS lines: Si in place of the oxide's cation at the interface, for amorphous Al₂O₃ between electrodes, by the electrode"], "model": "The clean cell has 327 atoms and an area of 126 Å², with sides of 11.2 and 11.2 Å. It repeats the electrode and the oxide with no vacuum, so it's a shorted capacitor with two interfaces, whose outer planes of metal are 19.5 Å apart. The electrode is 5 atomic planes of stoichiometric rock-salt TaN(001). It has r²SCAN's lattice. The oxide has 6 O atoms beyond its formula for each interface. So thin a glass lies partly in layers along the electrodes. In r²SCAN this glass's bands lie about 0.4 eV higher in its middle than near its faces, which a charged defect feels. The learned potential PET-MAD melted the oxide and cooled it over 19 ps to its bulk's density, with springs that kept the electrode whole and the layers from mixing. r²SCAN took the lowest of 3 such stacks, tried 28 local disturbances on it (none of the last round lowered it by over 0.06 eV), and relaxed its atoms and period. It is one model, and a real interface has many structures. A barrier comes from a straight line through the oxide's inner potentials, extended towards the metal, though in a glass they can bend. ", "method": "XPS binding energies by ΔSCF in VASP 6.6.1, with plane waves to 420 eV and PAW potentials, in the meta-GGA r²SCAN, the meta-GGA LAK and the GGA PBEsol, each self-consistent. A binding energy is the total energy with one core electron taken from one atom, less the ground state's, with the atoms held. The valence electrons relax about the hole. The hole is spherical and has no spin, and the other core electrons are frozen, so there are no multiplets, spin–orbit splittings, satellites or widths. The structures were relaxed beforehand in our DFT code's r²SCAN. The runs have the one k-point (¼, ¼, 0), 0.2 eV of Gaussian smearing and no spin. The electron goes to the Fermi level, so the cell stays neutral. The hole's periodic images are removed by this study's own model of a Gaussian charge between grounded plates, with the oxide's calculated optical permittivity. The metal's electrons screen the hole, partly on its own atom, whose gain is counted in the bands within about 1 eV of the Fermi level. Holes are made only in the metal and within about 5.5 Å of it, since in so small a cell a further one and its images can pull the oxide's conduction band down to the Fermi level. The defect has the lowest form that a search found near its site, from starts that were built by rule or proposed by learned potentials. It's named as it was built, and its bonds show what it became. Only a few of the added and near atoms have a hole. Most near ones were picked for a bond to an added atom or for the largest change of their potential in our DFT code, so they aren't typical. The Fermi level sets its charge. Its own images are removed by that model too, with the static permittivity and a charge that is fitted to the far atoms' levels. The PAW files are Al_GW, N, O, Si_GW and Ta_sv_GW. Where mixing didn't settle, a run went on by direct minimisation, and any error from FEXCP is that first try's.", "known_errors": "Against measurements, this study's HSE06 values (r²SCAN's at metals) were off on average by 0.32 eV (28.4%) in 55 shifts of atoms at interfaces or defects (with the right sign in 50 of the 51 of 0.3 eV or more), 0.33 eV (12.1%) in 16 shifts between layers (with the right sign in 16 of the 16 of 0.3 eV or more) and 0.42 eV (42% of a typical shift of 1 eV) in 38 lines counted from another element's or from a metal's Fermi level. Our marks are 25% with nine right signs in ten for each of the first two groups, and 0.5 eV for the third. By those, the first misses. Without GeO₂'s values, whose miss led us to change Ge's PAW file, the first group was 0.29 eV (26.6%) off, and the first misses. 49 more measured values have no calculated one. A measured peak's assignment to a bonding is itself often inferred, and some were measured on another shell, as Ga's and Ge's 3d. Of the shifts in the first two groups, Si's 36 were 0.20 eV (10.8%) off; O's 12 were 0.50 eV (32.1%) off. As a test of the frozen core, HSE06's shifts between gas molecules were set against all-electron ΔSCF in PySCF: Si 2p was, on average over 5 shifts, 0.26 eV (12%) too large; O 1s was, on average over 15 shifts, 0.02 eV (1%) off. The oxide's binding energies include this model's interface dipole, and are probably too high: against 18 measurements, such stacks' barriers for electrons in our DFT code's HSE06 were 0.8 eV off on average (25%) with oxidised interfaces and 1.3 eV (42%) with stoichiometric ones, mostly too low. In r²SCAN, in two stacks on Ru, a 4 × 4 mesh of k-points lowered the metal's line by 0.12 to 0.13 eV, which can be most of a metal atom's shift, and six of the oxide's by up to 0.06 eV (6% of a shift of 1 eV). In four stacks, twice the area moved eight of the oxide's lines by −0.07 to +0.12 eV. It raised most those whose hole draws part of an electron into the oxide, as happens where the barrier is low. ", "notes": ["In r²SCAN this glass's bands lie about 0.4 eV higher in its middle than near its faces, which a charged defect feels. "], "conventions": "A shift is positive where the binding energy is higher, and counts from a layer's mean line in the clean stack: O 1s from that of the amorphous Al₂O₃. A mean line is that of the layer's regular inner atoms, with their mean initial state and the mean screening of up to three of them. In the oxide they are those 3 to 5.5 Å from the metal, which screens them more than it would a thick film, and so unevenly that this zero is uncertain by a few tenths of an eV. A shift's initial-state part is that of the core's Kohn–Sham level in the ground state, and its final-state part is the rest, which comes from how the hole is screened. Each binding energy is calculated as a difference from the same line in a gas, and put on an absolute scale by the measured Si 2p at 107.3 eV in SiH₄ (as given in Ozaki, arXiv:1607.05544, 2016) and O 1s at 539.9 eV in H₂O (as given in Huang, J. Chem. Theory Comput., 20, 7990, 2024). A shift uses no measured value. Bader charges are our DFT code's, in r²SCAN, without the hole. Atoms keep their numbers in the clean stack. A depth counts from the plane that divides two layers, which an interface's own atoms can lie on either side of. Added atoms follow the last. A change is an atom's binding energy with the defect, less its own in the clean stack. Places in Å count from the defect's centre, with z across the layers.", "mean_lines_of_the_clean_stack": [{"line": "O 1s", "layer": "amorphous Al₂O₃", "inner_atoms": 34, "of_which_a_hole_counts_in_the_mean": 3, "shift_eV": "the zero", "O 1s binding energy from the Fermi level, eV": {"r²SCAN": 532.05, "LAK": 532.11, "PBEsol": 532.1}, "standard_deviation_of_their_initial_state_shifts_in_PBEsol_eV": 0.5, "part of the line that is screening by the other layers, in the continuum model, eV": -0.49}], "the_same_atoms_in_the_clean_stack": [{"atom": "O206", "place": "4.0 Å into the amorphous Al₂O₃ from the electrode's outer plane at interface 1", "bonds_angstrom": {"Al228": 1.8, "Al132": 1.815, "Al303": 1.834}, "bond_angles_degrees": [114, 122, 123], "bader_charge": -1.73, "O 1s shift, eV": {"r²SCAN": 0.43, "LAK": 0.47, "PBEsol": 0.4}, "parts_of_PBEsol's_shift_eV": {"initial_state": 0.44, "final_state": -0.04}, "O 1s binding energy from the Fermi level, eV": {"r²SCAN": 532.48, "LAK": 532.58, "PBEsol": 532.5}, "its_gain_of_electrons_with_the_hole_in_r²SCAN": 0.0}, {"atom": "O316", "place": "2.0 Å into the amorphous Al₂O₃ from the electrode's outer plane at interface 1", "bonds_angstrom": {"Al233": 1.809, "Al303": 1.814, "Ta125": 2.107}, "bond_angles_degrees": [117, 117, 125], "bader_charge": -1.6, "O 1s shift, eV": {"r²SCAN": -0.34, "LAK": -0.33, "PBEsol": -0.32}, "parts_of_PBEsol's_shift_eV": {"initial_state": 0.41, "final_state": -0.73}, "O 1s binding energy from the Fermi level, eV": {"r²SCAN": 531.71, "LAK": 531.78, "PBEsol": 531.79}, "its_gain_of_electrons_with_the_hole_in_r²SCAN": 0.0}], "with_the_defect": [{"place": "2.9 Å into the amorphous Al₂O₃ from the electrode's outer plane at interface 1", "new_bonds_angstrom": {"O143–Si328": 1.62, "O206–Si328": 1.72, "O316–Si328": 1.69, "O318–Si328": 1.62}, "broken_bonds_angstrom": {"O143–Al285": 2.59, "Al200–O318": 2.44}, "atoms_with_a_hole": [{"atom": "Si328", "which": "added", "place": "2.9 Å into the amorphous Al₂O₃ from the electrode's outer plane at interface 1", "bonds_angstrom": {"O318": 1.616, "O143": 1.618, "O316": 1.686, "O206": 1.72}, "bader_charge": 3.3, "Si 2p binding energy from the Fermi level, eV": {"r²SCAN": 103.46, "LAK": 103.68, "PBEsol": 103.26}, "its_gain_of_electrons_with_the_hole_in_r²SCAN": 0.01}, {"atom": "O206", "which": "bonded to the added Si", "place": "3.9 Å into the amorphous Al₂O₃ from the electrode's outer plane at interface 1", "bonds_angstrom": {"Si328": 1.72, "Al132": 1.843, "Al228": 1.844}, "bond_angles_degrees": [119, 119, 122], "bader_charge": -1.73, "O 1s shift, eV": {"r²SCAN": 1.34, "LAK": 1.4, "PBEsol": 1.27}, "parts_of_PBEsol's_shift_eV": {"initial_state": 1.29, "final_state": -0.02}, "O 1s binding energy from the Fermi level, eV": {"r²SCAN": 533.38, "LAK": 533.51, "PBEsol": 533.38}, "its_gain_of_electrons_with_the_hole_in_r²SCAN": 0.0, "change_eV": {"r²SCAN": 0.91, "LAK": 0.93, "PBEsol": 0.88}, "parts_of_PBEsol's_change_eV": {"initial_state": 0.85, "final_state": 0.03}}, {"atom": "O316", "which": "bonded to the added Si", "place": "2.1 Å into the amorphous Al₂O₃ from the electrode's outer plane at interface 1", "bonds_angstrom": {"Si328": 1.686, "Al233": 1.843, "Ta125": 2.231}, "bond_angles_degrees": [120, 120, 120], "bader_charge": -1.64, "O 1s shift, eV": {"r²SCAN": 0.56, "LAK": 0.6, "PBEsol": 0.55}, "parts_of_PBEsol's_shift_eV": {"initial_state": 1.08, "final_state": -0.53}, "O 1s binding energy from the Fermi level, eV": {"r²SCAN": 532.6, "LAK": 532.71, "PBEsol": 532.65}, "its_gain_of_electrons_with_the_hole_in_r²SCAN": 0.0, "change_eV": {"r²SCAN": 0.89, "LAK": 0.92, "PBEsol": 0.86}, "parts_of_PBEsol's_change_eV": {"initial_state": 0.67, "final_state": 0.19}}], "near_atoms_angstrom": {"Si328": [0.0, 0.0, 0.0], "O318": [1.21, -0.59, -0.9], "O143": [-0.64, -1.13, 0.96], "O316": [-1.07, 1.03, -0.79], "O206": [0.56, 1.25, 1.04], "N121": [-0.72, -1.01, -2.75], "Al233": [-2.24, 2.07, 0.18], "Al132": [1.1, 0.79, 2.75], "Al228": [0.39, 3.03, 0.6], "Al217": [-0.38, -3.05, 0.92], "O270": [-2.92, 0.74, 1.22], "O190": [-0.08, -3.12, -0.9], "O197": [1.57, -2.79, 0.95], "O238": [-2.91, -1.38, -0.93], "Ta124": [1.4, -0.58, -3.01], "Ta125": [-1.16, 1.04, -3.02], "O179": [-0.63, 0.37, 3.39]}, "PBEsol's initial-state changes of the near atoms' lines, with no hole, eV": {"O318 1s": 0.28, "O143 1s": 0.39, "O316 1s": 0.67, "O206 1s": 0.85, "N121 1s": -0.08, "Al233 2p": 0.19, "Al132 2p": 0.29, "Al228 2p": 0.25, "Al217 2p": 0.15, "O270 1s": 0.17, "O190 1s": 0.02, "O197 1s": 0.01, "O238 1s": 0.04, "Ta124 4f": -0.06, "Ta125 4f": -0.18, "O179 1s": 0.28}}], "agreement_of_the_functionals_on_the_changes": {"margin": 0.1, "all methods": {"on_each_atom's_sign": {"agree": 2, "disagree": 0}, "on_each_pair's_order": {"agree": 0, "disagree": 0, "too_close_to_tell": 1}}, "LAK against r²SCAN": {"on_each_atom's_sign": {"agree": 2, "disagree": 0}, "on_each_pair's_order": {"agree": 0, "disagree": 0, "too_close_to_tell": 1}, "mean_difference": 0.025, "mean_absolute_difference_as_percent_of_the_mean_size": 2.8, "mean_absolute_difference_in_changes_between_atoms_as_percent_of_their_mean_size": null}, "PBEsol against r²SCAN": {"on_each_atom's_sign": {"agree": 2, "disagree": 0}, "on_each_pair's_order": {"agree": 0, "disagree": 0, "too_close_to_tell": 1}, "mean_difference": -0.03, "mean_absolute_difference_as_percent_of_the_mean_size": 3.3, "mean_absolute_difference_in_changes_between_atoms_as_percent_of_their_mean_size": null}}, "median minutes for one hole on 32 CPUs, with each functional starting from the last one's orbitals": {"PBEsol": 8.8, "r²SCAN": 5.7, "LAK": 5.0}, "run_times": ["single points of the ground state in VASP, in PBEsol, then r²SCAN, then LAK, 2 runs (327 atoms): 1,024 to 1,045 s each on 32 vCPUs (Intel Xeon).", "single points with a core hole in VASP, in PBEsol, then r²SCAN, then LAK, 8 runs (327 atoms): 880 to 5,117 s each on 32 vCPUs (AMD EPYC, Intel Xeon)."]}